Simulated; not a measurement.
{"material": "Pm-3m FeNi₃(100) on P4₁32 Nb₃Al₂C(100)", "family": "joints between two conductors", "design": {"substrate": "Nb3Al2C", "film": "FeNi3", "fit": 1}, "method": "One abrupt interface between two stoichiometric slabs in vacuum, at 0 K, with the film strained to the substrate. Each crystal was relaxed beforehand in r²SCAN+rVV10 in VASP. The learned potential PET-MAD ranked its faces and endings, and with D3 chose the arrangement, and but for a ferromagnet set the film's thinning and inner displacements and each slab's far face, which DFT holds as they are. r²SCAN+rVV10 in our DFT code (PAW, 480 eV, dipole correction) relaxed up to 6 Å on each side of the interface, and the same atoms of each slab alone, for up to three pairs of endings. The values are those of the pair with the highest work of separation less what its two cuts cost in the potential.", "check_against_measurements": {"summary": "The works were compared with published values for 30 pairs. The 6 pairs of solid elements, whose values rest on estimated surface energies, were 0.27 J/m² off (root mean square), but the 24 of a metal on a carbide, nitride or boride, mostly measured as liquid drops and then raised by 28% (the median by which the solid metals' calculated surface energies exceed their liquids' measured surface tensions), were 1.3 J/m² too high on average, and their differences hardly beat predicting none (1.15 against 1.26 J/m²). The work functions of 41 faces, nearly all of elements, were 0.31 eV off, and 0.11 eV too low on average. Works between other compounds, and the distance, are unchecked. About a fifth of the library was added after this comparison: most of its magnets, ordered alloys and semimetals, every crystal of over 24 atoms, and those with Pr, Nd or a noble gas.", "properties": {"work of separation": {"bar": "missed, with an error in a change of 1.18 J/m², against a bar of 0.45 and 1.44 for predicting no change", "least_change_taken_as_resolved": "1.45 J/m²"}, "contact potential": {"bar": "missed, with an error in a change of 0.41 eV, against a bar of 0.30 and 0.82 for predicting no change", "least_change_taken_as_resolved": "0.45 eV"}}}, "known_limit": "Where a line on other endings gives only their values, their warnings weren't printed. Such an ending may have a field, charge in its bands, next to no gap or rearranged atoms, as about half of those in a test of junctions did.", "warnings": ["Nothing tests whether the two crystals would react, or whether this interface could be grown. Other faces, endings or oxygen contents can give very different values."], "substrate": {"formula": "Nb3Al2C", "space_group": "P4_132", "lattice_lengths_A": [7.081, 7.081, 7.081], "face": "(100)", "cells_in_the_ending": 1, "outer_planes_before_relaxing": "NbC, NbAl at 0.5 Å, NbAl at 1.3 Å, NbC at 1.8 Å", "bare_work_function_eV": 4.13}, "film": {"formula": "FeNi3", "space_group": "Pm-3m", "lattice_lengths_A": [3.505, 3.505, 3.505], "face": "(100)", "cells_in_the_ending": 1, "outer_planes_before_relaxing": "Ni₂, FeNi at 1.8 Å", "bare_work_function_eV": 4.76}, "fit": "4 cells of FeNi₃(100) on 1 of Nb₃Al₂C(100), with [001] along [010], in 50.1 Å² and 106 atoms; the film is strained by +1.0% and +1.0% in the plane and −1.1% along its normal", "values": {"work_of_separation_J_per_m2": 4.46, "shortest_distance_across_A": 1.93, "contact_potential_eV": 0.63}, "standard_errors": {}, "definitions": {"work_of_separation_J_per_m2": "The energy to part the interface into two relaxed slabs, with the film still strained.", "shortest_distance_across_A": "The shortest distance between an atom of the substrate and one of the film.", "contact_potential_eV": "The film's work function less the substrate's, on the bare faces that join."}, "search": ["the learned potential PET-MAD, with D3's dispersion, relaxed 48 placings of 6 pairs of endings, and has a work of separation of 4.60 J/m² for this one", "Nb₃Al₂C ends, before relaxing and in one cell of its face, in NbC, NbAl at 0.5 Å, NbAl at 1.3 Å, NbC at 1.8 Å", "FeNi₃ ends, before relaxing and in one cell of its face, in Ni₂, FeNi at 1.8 Å", "the potential has no spin, and was given Cr in place of Fe", "in the search, ferromagnetic FeNi₃ kept its bulk's structure throughout"], "other_endings": ["in the same DFT with FeNi₃ ending in FeNi, Ni₂ at 1.8 Å, which ranks 0.34 J/m² behind: contact potential +0.67 eV and work of separation 4.12 J/m²", "in the same DFT with Nb₃Al₂C ending in NbAl, NbC at 0.6 Å, NbAl at 1.0 Å, NbAl at 1.9 Å and FeNi₃ ending in FeNi, Ni₂ at 1.8 Å, which ranks 0.60 J/m² behind: contact potential +0.84 eV and work of separation 3.84 J/m²"], "bonding": "shortest distance across 1.93 Å (Ni–C, the film's atom first); contacts within 1.17 times their covalent radii and 0.7 Å of both atoms' shortest: Ni–C 8.0 per nm² at 1.93–2.07 Å, Ni–Al 10.0 per nm² at 2.30–2.85 Å, Ni–Nb 19.9 per nm² at 2.33–2.91 Å", "structure": {"cell_A": [[7.081, 0.0, 0.0], [0.0, 7.081, 0.0], [0.0, 0.0, 38.4]], "symbols": "Al Nb Nb Al Nb C Al Nb Nb Al Nb C Al Nb Nb Al Nb C Al Nb Nb Al Nb C Al Nb Nb Al Nb C Al Nb Nb Al Nb C Al Nb Nb Al Nb C Fe Ni Ni Ni Fe Ni Ni Ni Fe Ni Ni Ni Fe Ni Ni Ni Fe Ni Ni Ni Fe Ni Ni Ni Fe Ni Ni Ni Fe Ni Ni Ni Fe Ni Ni Ni Fe Ni Ni Ni Fe Ni Ni Ni Fe Ni Ni Ni Fe Ni Ni Ni Fe Ni Ni Ni Fe Ni Ni Ni Fe Ni Ni Ni", "substrate_atoms": 42, "positions_from_the_learned_potential_A": [[2.22, 2.09, 6.53], [6.84, 0.92, 6.76], [0.28, 4.33, 7.28], [4.85, 5.97, 7.34], [2.06, 6.74, 7.97], [6.18, 2.67, 7.72], [3.04, 4.05, 8.11], [4.44, 1.52, 8.37], [0.87, 2.1, 9.06], [6.6, 6.57, 9.16], [5.64, 3.86, 9.55], [2.66, 0.9, 9.58], [1.28, 4.8, 9.95], [3.86, 6.19, 10.13], [3.24, 2.65, 10.78], [5.81, 1.27, 10.95], [1.46, 0.3, 11.35], [4.43, 4.43, 11.33], [0.5, 3.05, 11.74], [6.2, 5.63, 11.91], [2.66, 4.99, 12.54], [4.04, 0.5, 12.72], [5.0, 3.23, 13.09], [0.87, 6.19, 13.1], [2.28, 2.29, 13.5], [6.77, 0.89, 13.66], [0.3, 4.42, 14.31], [4.77, 5.79, 14.5], [2.1, 6.78, 14.85], [6.16, 2.68, 14.88], [2.97, 4.09, 15.39], [4.45, 1.43, 15.42], [0.87, 2.14, 16.02], [6.59, 6.49, 16.15], [5.63, 3.88, 16.69], [2.72, 0.87, 16.55], [1.25, 4.57, 17.61], [3.79, 6.04, 17.37], [3.3, 2.56, 17.76], [5.66, 1.12, 17.86], [1.34, 0.37, 18.01], [4.85, 4.25, 18.73], [6.77, 5.96, 31.87], [1.46, 4.19, 31.87], [1.46, 5.96, 30.14], [6.77, 4.19, 30.14], [6.77, 5.96, 28.4], [1.46, 4.19, 28.4], [1.46, 5.96, 26.67], [6.77, 4.19, 26.67], [6.77, 5.96, 24.94], [1.46, 4.19, 24.94], [1.46, 5.96, 23.21], [6.77, 4.19, 23.21], [6.77, 5.96, 21.47], [1.46, 4.19, 21.47], [1.46, 5.96, 19.74], [6.77, 4.19, 19.74], [3.23, 5.96, 31.87], [5.0, 4.19, 31.87], [5.0, 5.96, 30.14], [3.23, 4.19, 30.14], [3.23, 5.96, 28.4], [5.0, 4.19, 28.4], [5.0, 5.96, 26.67], [3.23, 4.19, 26.67], [3.23, 5.96, 24.94], [5.0, 4.19, 24.94], [5.0, 5.96, 23.21], [3.23, 4.19, 23.21], [3.23, 5.96, 21.47], [5.0, 4.19, 21.47], [5.0, 5.96, 19.74], [3.23, 4.19, 19.74], [6.77, 2.42, 31.87], [1.46, 0.65, 31.87], [1.46, 2.42, 30.14], [6.77, 0.65, 30.14], [6.77, 2.42, 28.4], [1.46, 0.65, 28.4], [1.46, 2.42, 26.67], [6.77, 0.65, 26.67], [6.77, 2.42, 24.94], [1.46, 0.65, 24.94], [1.46, 2.42, 23.21], [6.77, 0.65, 23.21], [6.77, 2.42, 21.47], [1.46, 0.65, 21.47], [1.46, 2.42, 19.74], [6.77, 0.65, 19.74], [3.23, 2.42, 31.87], [5.0, 0.65, 31.87], [5.0, 2.42, 30.14], [3.23, 0.65, 30.14], [3.23, 2.42, 28.4], [5.0, 0.65, 28.4], [5.0, 2.42, 26.67], [3.23, 0.65, 26.67], [3.23, 2.42, 24.94], [5.0, 0.65, 24.94], [5.0, 2.42, 23.21], [3.23, 0.65, 23.21], [3.23, 2.42, 21.47], [5.0, 0.65, 21.47], [5.0, 2.42, 19.74], [3.23, 0.65, 19.74]], "relaxed_positions_A": [[2.22, 2.09, 6.53], [6.84, 0.92, 6.76], [0.28, 4.33, 7.28], [4.85, 5.97, 7.34], [2.06, 6.74, 7.97], [6.18, 2.67, 7.72], [3.04, 4.05, 8.11], [4.44, 1.52, 8.37], [0.87, 2.1, 9.06], [6.6, 6.57, 9.16], [5.64, 3.86, 9.55], [2.66, 0.9, 9.58], [1.28, 4.8, 9.95], [3.86, 6.19, 10.13], [3.24, 2.65, 10.78], [5.81, 1.27, 10.95], [1.46, 0.3, 11.35], [4.43, 4.43, 11.33], [0.5, 3.05, 11.74], [6.2, 5.63, 11.91], [2.66, 4.99, 12.54], [4.04, 0.5, 12.72], [5.0, 3.23, 13.11], [0.88, 6.18, 13.11], [2.28, 2.28, 13.52], [6.76, 0.87, 13.67], [0.3, 4.41, 14.33], [4.77, 5.76, 14.51], [2.08, 6.76, 14.89], [6.17, 2.64, 14.9], [2.97, 4.05, 15.4], [4.43, 1.41, 15.43], [0.88, 2.1, 16.07], [6.58, 6.49, 16.18], [5.64, 3.82, 16.69], [2.72, 0.84, 16.62], [1.26, 4.55, 17.55], [3.81, 6.02, 17.37], [3.31, 2.56, 17.82], [5.65, 1.06, 17.96], [1.3, 0.31, 18.07], [4.84, 4.31, 18.66], [6.77, 5.98, 31.84], [1.46, 4.21, 31.84], [1.46, 5.98, 30.11], [6.77, 4.21, 30.11], [6.77, 5.98, 28.38], [1.46, 4.21, 28.38], [1.46, 5.98, 26.64], [6.77, 4.21, 26.64], [6.77, 5.98, 24.91], [1.46, 4.21, 24.91], [1.47, 5.98, 23.17], [6.77, 4.21, 23.21], [6.78, 5.92, 21.45], [1.44, 4.16, 21.47], [1.48, 5.86, 19.82], [6.71, 4.26, 19.49], [3.23, 5.98, 31.84], [5.0, 4.21, 31.84], [5.0, 5.98, 30.11], [3.23, 4.21, 30.11], [3.23, 5.98, 28.38], [5.0, 4.21, 28.38], [5.0, 5.98, 26.64], [3.23, 4.21, 26.64], [3.23, 5.98, 24.91], [5.0, 4.21, 24.91], [5.01, 5.99, 23.2], [3.23, 4.21, 23.18], [3.26, 6.01, 21.48], [5.0, 4.24, 21.47], [5.02, 6.03, 19.69], [3.21, 4.29, 19.71], [6.77, 2.44, 31.84], [1.46, 0.67, 31.84], [1.46, 2.44, 30.11], [6.77, 0.67, 30.11], [6.77, 2.44, 28.38], [1.46, 0.67, 28.38], [1.46, 2.44, 26.64], [6.77, 0.67, 26.64], [6.77, 2.44, 24.91], [1.46, 0.67, 24.91], [1.47, 2.43, 23.2], [6.78, 0.67, 23.16], [6.79, 2.51, 21.45], [1.52, 0.69, 21.43], [1.37, 2.51, 19.55], [6.76, 0.68, 19.94], [3.23, 2.44, 31.84], [5.0, 0.67, 31.84], [5.0, 2.44, 30.11], [3.23, 0.67, 30.11], [3.23, 2.44, 28.38], [5.0, 0.67, 28.38], [5.0, 2.44, 26.64], [3.23, 0.67, 26.64], [3.23, 2.44, 24.91], [5.0, 0.67, 24.91], [4.99, 2.45, 23.18], [3.23, 0.69, 23.2], [3.2, 2.44, 21.37], [4.97, 0.69, 21.49], [5.04, 2.54, 19.72], [3.32, 0.67, 19.67]], "largest_force_eV_per_A": 0.038}, "run_times": ["structure search with the learned potential PET-MAD and D3 (106 atoms): 209 s on 16 vCPUs (AMD EPYC).", "r²SCAN+rVV10 relaxation of a slab in our DFT code, 7 runs (42 to 106 atoms): 29 to 1,174 s each on 16 vCPUs (AMD EPYC, Intel Xeon).", "r²SCAN+rVV10 single point of a slab in our DFT code, 3 runs (106 atoms): 504 to 686 s each on 60 vCPUs (AMD EPYC).", "r²SCAN+rVV10 single point of a slab in our DFT code, 4 runs (42 to 64 atoms): 28 to 233 s each on 16 vCPUs (AMD EPYC, Intel Xeon)."]}